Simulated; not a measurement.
{"formula": "Y3AgO6", "space_group": "P-1", "property": "band gap under pressure", "method": {"name": "r²SCAN, from cells of slightly less and more volume with the shape and atoms relaxed, at 0 K", "program": "dft", "known_error": "In our tests of r²SCAN on nine mostly stiff crystals without moments, the gap's dE/d ln V was on average 1.0 eV from the measured one and its dE/dP 7 meV per GPa, though a soft crystal's error per GPa can be many times that."}, "notes": ["The remaining notes are on the crystal's structure and ground state.", "In our tests on oxides and fluorides of Cu or Ag that is beyond divalent, the gap in r²SCAN was typically 45 to 65% narrower than HSE06's, which may itself be too wide."], "values": {"gap_slope_with_pressure_meV_per_GPa": 25.8, "gap_slope_with_log_volume_eV": -3.76, "least_direct_gap_slope_with_log_volume_eV": -3.5, "hydrostatic_bulk_modulus_GPa": 146}, "structure": {"cell": {"a": 3.565, "b": 5.534, "c": 7.016, "alpha": 90.11, "beta": 102.85, "gamma": 91.29}, "sites": [["Ag", "1a", 0, 0, 0], ["Y", "1b", 0, 0, 0.5], ["Y", "2i", 0.3862, 0.4685, 0.2351], ["O", "2i", 0.1296, 0.8002, 0.7879], ["O", "2i", 0.1662, 0.3134, 0.8935], ["O", "2i", 0.4773, 0.7436, 0.4714]], "relaxed_in": "r²SCAN", "starting_structure": "a guess, made by putting other elements into another crystal's structure, and relaxing or resizing it with learned potentials"}, "ground_state": {"method": "r²SCAN", "program": "dft", "energy_above_hull_meV_per_atom": 0, "band_gap_eV": 1.43, "magnetic_order": "none"}, "notes_on_the_results": {"notes": ["With 2% less and more volume (steps of 0.02 in ln V), and the shape and atoms relaxed, the pressure changes by +3.03 and −2.79 GPa, which is a bulk modulus of 146 GPa. Each 1% of volume changes a by 0.32%, b by 0.23% and c by 0.40%, and the angles too.", "The r²SCAN gap changes by +76 meV when squeezed and by −74 meV when stretched, so dE/d ln V is −3.76 eV and dE/dP is 25.8 meV per GPa.", "The least direct gap changes by +69 meV when squeezed and by −71 meV when stretched, so its dE/d ln V is −3.50 eV and its dE/dP is 24.0 meV per GPa."]}, "run_times": {"this_property": ["r²SCAN relaxation in a fixed cell, 9 runs (10 atoms, 330 k-points): from 10 s (1 step) to 25 s (4 steps) on 16 vCPUs (AMD EPYC), summing to 3.1 min.", "r²SCAN single point with band energies, 3 runs (10 atoms, 72 k-points): from 12 s (bands at 72 k-points) to 15 s (bands at 110 k-points) on 4 vCPUs (AMD EPYC), summing to 39 s.", "Together these used 52 vCPU-minutes."]}}